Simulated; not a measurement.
{"formula": "SrNb2O6", "space_group": "C2/m", "property": "elastic stiffness", "method": {"name": "r²SCAN, from the stresses under strains of about 1% with the atoms relaxed, at 0 K", "program": "dft", "known_error": "In our tests of r²SCAN on semiconductors and insulators without moments, the bulk modulus was typically 6% from the measured one (167 crystals), and the shear modulus 4%, mostly too high (57)."}, "notes": ["The constants are the independent ones, in Voigt's notation, with x along a and y in the plane of a and b.", "The first three moduli are a polycrystal's, as Hill's means of Reuss's and Voigt's bounds, and they give the sound speeds and the Debye temperature. The hydrostatic bulk modulus is a single crystal's, in the limit of zero pressure. The minimum conductivity is Cahill's estimate of what vibrations alone would carry in the same solid fully disordered, at high temperature, and isn't the crystal's.", "An elastically stable crystal can still have unstable vibrations.", "The remaining notes are on the crystal's structure and ground state.", "In a wide-gap oxide of Ti, V, Nb, Ta, Mo or W, the gap in r²SCAN is typically 0 to 15% below the measured edge of absorption, by our tests."], "structure": {"cell": {"a": 9.989, "b": 3.868, "c": 7.539, "beta": 114.58}, "sites": [["Sr", "2a", 0, 0, 0], ["Nb", "4i", 0.1776, 0, 0.6214], ["O", "4i", 0.0153, 0, 0.6775], ["O", "4i", 0.3, 0, 0.4342], ["O", "4i", 0.3266, 0, 0.8626]], "relaxed_in": "r²SCAN", "starting_structure": "a calculated one from the Alexandria database"}, "values": {"bulk_modulus_GPa": 96.6, "shear_modulus_GPa": 47.3, "young_modulus_GPa": 122, "poisson_ratio": 0.29, "elastically_stable": true, "elastic_constants_GPa": {"C11": 139, "C12": 76.8, "C13": 70.3, "C22": 237, "C23": 51.2, "C33": 129, "C44": 50.4, "C55": 61.8, "C66": 44.0, "C15": 25.1, "C25": 12.5, "C35": -3.2, "C46": 15.2}, "density_g_per_cm3": 4.63, "hydrostatic_bulk_modulus_GPa": 93.1, "bulk_modulus_bounds_GPa": [93.1, 100], "shear_modulus_bounds_GPa": [42.9, 51.7], "universal_anisotropy_index": 1.1, "bulk_over_shear_modulus": 2.04, "young_moduli_along_x_y_z_GPa": [80.4, 193, 88.1], "linear_compressibilities_along_x_y_z_per_TPa": [4.03, 1.99, 4.73], "longitudinal_sound_speed_km_per_s": 5.87, "transverse_sound_speed_km_per_s": 3.2, "mean_sound_speed_km_per_s": 3.56, "debye_temperature_K": 433, "minimum_lattice_thermal_conductivity_W_per_m_K": 1.1}, "measured": ["Measured on SrNb2O6 (monoclinic, P21/c): density 5.11 g/cm³ (298 K).", "Measured on SrNb2O6 (P21/c): density 5.174 g/cm³ (from XRD lattice parameters)."], "ground_state": {"method": "r²SCAN", "program": "dft", "energy_above_hull_meV_per_atom": 23, "magnetic_order": "none"}, "notes_on_the_results": {"notes": ["The remaining notes are on the crystal's structure and ground state.", "The crystal lies 23 meV per atom above another structure of this formula, a measured one (COD 1530911) in space group P2_1/c."]}, "run_times": {"this_property": ["r²SCAN relaxation in a fixed cell for the elastic constants, 9 runs (9 atoms, 144 k-points): from 7 s (2 steps) to 18 s (5 steps) on 16 vCPUs (AMD EPYC), summing to 1.7 min."]}}